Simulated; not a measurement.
{"material": "amorphous MgSrO₂ on GaN", "family": "amorphous insulators on GaN and silicon carbide", "design": {"channel": "GaN", "host": "Sr", "guest": "Mg", "share": 0.5, "nitrogen": 0}, "what": "one cell of amorphous MgSrO₂", "formula": "Mg29Sr29O58", "method": "Quenched from the melt with the learned potential PET-MAD, which also gave the vibrations, and relaxed with its cell in r²SCAN (our DFT code). The gap with vibrations is from one snapshot, so its difference from the gap at rest is noisy. A gap is at Γ. It passes over one filled level for every 20 anions, and up to as many empty ones that are spread over fewer than ten atoms. The optical permittivity is from r²SCAN in VASP.", "check_against_measurements": {"summary": "Barriers for holes were compared with 18 photoemission values from three groups, mostly of simple oxides on GaN. A change of insulator within one group's values was 0.63 eV off, against 1.03 eV for predicting no change, but among the metal oxides alone it was hardly better than predicting no change. Barriers for electrons failed the same check (1.6 eV off, no better than no change), and oxynitrides, the interface's own dipole and the other properties are unchecked.", "properties": {"barrier for holes": {"bar": "missed, with an error in a change of 0.63 eV, where 0.5 was allowed and predicting no change gives 1.03", "least_change_taken_as_resolved": "0.65 eV"}}, "failed": {"barrier for electrons": "an error in a change of 1.63 eV, against a bar of 0.50 and 1.60 for predicting no change"}}, "known_limit": "Against 12 measured cases on GaN and SiC, ten of this method's conduction edges were within about 0.8 eV, as often high as low. MgO's was about 3 eV too low, and that of an oxide of Al and Ti 1.5 eV too high. So a change in the barrier for electrons between insulators was no better than predicting none.", "caveats": ["By our own rule, a cell is partly crystallised if its cations' strongest Bragg peak is over half a perfect crystal's. Glassy ones have 0.15 to 0.4 of it, and some lie between.", "The hybrid's gaps of these glasses can miss those of real films by about 2 eV either way. Silica's is 9.9 eV against a measured 8.9 (Afanas'ev and Stesmans, 2000), and MgO's barriers on GaN are 2.3 eV for holes and 0.1 for electrons, against a measured 1.2 and 2.8 (Supardan and colleagues, 2019)."], "quench_ps": 13.8, "partly_crystallised": false, "density_g_cm3": 3.703, "optical_permittivity_zz": 3.114, "gap_ev": {"r2scan": 2.502, "hse06": 3.472, "dielectric_dependent_pbe0": 4.806, "dielectric_dependent_pbe0_with_vibrations": 4.715}, "cations": {"Mg": {"anions_around": 4.034, "median_bond_angstrom": 1.991}, "Sr": {"anions_around": 5.414, "median_bond_angstrom": 2.52}}, "largest_force_left_ev_angstrom": 0.028, "structure_from_learned_potential": {"lattice_angstrom": [[12.323, 0.0, 0.0], [0.0, 12.323, 0.0], [0.0, 0.0, 12.323]], "sites_fractional": [["O", 0.7241, 0.8478, 0.1681], ["Mg", 0.1029, 0.1907, 0.9709], ["O", 0.4012, 0.9209, 0.3606], ["O", 0.8854, 0.4126, 0.0877], ["Mg", 0.6843, 0.6896, 0.1493], ["O", 0.9873, 0.8897, 0.1123], ["Sr", 0.9489, 0.3891, 0.8864], ["Sr", 0.4407, 0.4811, 0.7473], ["Mg", 0.7926, 0.7904, 0.3108], ["Sr", 0.728, 0.6675, 0.7319], ["O", 0.7655, 0.3134, 0.8788], ["Mg", 0.4259, 0.5219, 0.472], ["O", 0.0229, 0.5653, 0.198], ["Sr", 0.6938, 0.4587, 0.0091], ["O", 0.1846, 0.7353, 0.2544], ["Sr", 0.3522, 0.3342, 0.0296], ["Mg", 0.9577, 0.7275, 0.5151], ["Mg", 0.9317, 0.558, 0.0613], ["O", 0.2623, 0.8503, 0.5733], ["Sr", 0.2209, 0.2527, 0.5037], ["O", 0.4145, 0.653, 0.836], ["O", 0.1706, 0.2791, 0.0793], ["Sr", 0.5597, 0.3091, 0.5175], ["Sr", 0.7592, 0.3149, 0.3591], ["O", 0.6073, 0.1097, 0.5596], ["Sr", 0.5904, 0.2358, 0.8875], ["Sr", 0.835, 0.1279, 0.8624], ["O", 0.8815, 0.7412, 0.8092], ["Sr", 0.4186, 0.7503, 0.672], ["O", 0.0285, 0.1783, 0.5141], ["Sr", 0.5368, 0.7749, 0.3883], ["Mg", 0.8707, 0.1958, 0.5599], ["O", 0.9533, 0.7887, 0.3543], ["O", 0.643, 0.0677, 0.8088], ["O", 0.6862, 0.6657, 0.3062], ["O", 0.0806, 0.6203, 0.4758], ["O", 0.161, 0.0475, 0.9967], ["Mg", 0.0501, 0.6614, 0.3205], ["Sr", 0.6468, 0.0581, 0.3833], ["O", 0.7263, 0.8856, 0.6916], ["Sr", 0.4686, 0.1209, 0.6811], ["Mg", 0.5959, 0.9139, 0.8002], ["Mg", 0.9815, 0.6253, 0.7947], ["O", 0.8649, 0.0804, 0.6668], ["Mg", 0.0159, 0.9921, 0.9943], ["Mg", 0.2965, 0.9589, 0.6832], ["Sr", 0.5492, 0.4997, 0.2648], ["O", 0.7958, 0.3308, 0.5599], ["O", 0.8098, 0.6757, 0.5409], ["Sr", 0.0872, 0.7267, 0.0786], ["O", 0.9809, 0.3086, 0.2723], ["Mg", 0.8868, 0.8821, 0.7379], ["O", 0.3574, 0.9488, 0.1349], ["O", 0.7626, 0.2116, 0.1813], ["Mg", 0.1791, 0.3495, 0.7672], ["Mg", 0.902, 0.2619, 0.1289], ["O", 0.9235, 0.9605, 0.8733], ["O", 0.1792, 0.9484, 0.3369], ["O", 0.5908, 0.496, 0.4676], ["O", 0.5773, 0.7415, 0.5713], ["Mg", 0.0433, 0.8977, 0.2689], ["Mg", 0.9173, 0.4566, 0.246], ["O", 0.3507, 0.4304, 0.1993], ["Mg", 0.3995, 0.3088, 0.3074], ["Mg", 0.6046, 0.2217, 0.1724], ["O", 0.5609, 0.0701, 0.199], ["O", 0.0772, 0.2445, 0.8238], ["O", 0.4147, 0.6283, 0.3477], ["Sr", 0.3529, 0.631, 0.1557], ["Sr", 0.0668, 0.0789, 0.705], ["O", 0.9529, 0.1458, 0.0307], ["Sr", 0.7186, 0.4065, 0.7184], ["O", 0.333, 0.5865, 0.5842], ["Mg", 0.2825, 0.8702, 0.2489], ["Mg", 0.2795, 0.9729, 0.459], ["O", 0.6158, 0.8113, 0.9188], ["Sr", 0.2888, 0.914, 0.9424], ["Sr", 0.8327, 0.0279, 0.1758], ["Sr", 0.168, 0.1018, 0.1892], ["O", 0.7974, 0.632, 0.0598], ["Mg", 0.4126, 0.0475, 0.2522], ["O", 0.8232, 0.1406, 0.4164], ["Mg", 0.7152, 0.8099, 0.5522], ["Mg", 0.7274, 0.5809, 0.438], ["O", 0.4349, 0.9392, 0.7609], ["Mg", 0.972, 0.1797, 0.3636], ["O", 0.5462, 0.6315, 0.092], ["Mg", 0.71, 0.0436, 0.6605], ["O", 0.3194, 0.1734, 0.2945], ["O", 0.8424, 0.4892, 0.3748], ["O", 0.8912, 0.5046, 0.7379], ["O", 0.53, 0.3086, 0.7175], ["Mg", 0.1773, 0.5558, 0.6049], ["O", 0.2905, 0.4123, 0.8555], ["O", 0.0317, 0.5746, 0.9412], ["Sr", 0.9476, 0.4581, 0.5508], ["O", 0.5491, 0.316, 0.0558], ["O", 0.9871, 0.0461, 0.2859], ["O", 0.1205, 0.6573, 0.716], ["O", 0.3781, 0.3675, 0.4546], ["Sr", 0.9228, 0.9752, 0.4701], ["O", 0.1451, 0.4024, 0.6251], ["O", 0.5631, 0.2968, 0.3097], ["Mg", 0.1295, 0.8119, 0.6738], ["O", 0.2588, 0.7339, 0.0164], ["O", 0.2888, 0.0853, 0.5862], ["Mg", 0.5428, 0.6632, 0.9268], ["O", 0.6212, 0.5408, 0.8435], ["Sr", 0.5516, 0.9092, 0.089], ["O", 0.9887, 0.8548, 0.6107], ["Sr", 0.2593, 0.7136, 0.4384], ["Sr", 0.2313, 0.607, 0.8739], ["Sr", 0.1527, 0.4041, 0.2134], ["Sr", 0.8194, 0.8102, 0.9764], ["O", 0.1762, 0.9263, 0.7733], ["O", 0.7383, 0.8921, 0.4204]]}, "structure_after_r2scan": {"lattice_angstrom": [[12.243, 0.014, -0.339], [0.014, 12.435, 0.18], [-0.339, 0.18, 12.305]], "sites_fractional": [["O", 0.7263, 0.8454, 0.1642], ["Mg", 0.0988, 0.1884, 0.9665], ["O", 0.4109, 0.9391, 0.358], ["O", 0.8895, 0.415, 0.0956], ["Mg", 0.6886, 0.6872, 0.1485], ["O", 0.9809, 0.8924, 0.1175], ["Sr", 0.956, 0.3894, 0.9033], ["Sr", 0.4372, 0.4737, 0.7559], ["Mg", 0.7872, 0.794, 0.3136], ["Sr", 0.7352, 0.6655, 0.7428], ["O", 0.7691, 0.3133, 0.8852], ["Mg", 0.4239, 0.5181, 0.4676], ["O", 0.0205, 0.5708, 0.2084], ["Sr", 0.6957, 0.4526, 0.0123], ["O", 0.1692, 0.7585, 0.2619], ["Sr", 0.3477, 0.316, 0.0387], ["Mg", 0.9567, 0.728, 0.5199], ["Mg", 0.9305, 0.5601, 0.0674], ["O", 0.2644, 0.8492, 0.5676], ["Sr", 0.2088, 0.2643, 0.5112], ["O", 0.4107, 0.6451, 0.8419], ["O", 0.1474, 0.2984, 0.0602], ["Sr", 0.5563, 0.3053, 0.5176], ["Sr", 0.7519, 0.317, 0.364], ["O", 0.6037, 0.1096, 0.5606], ["Sr", 0.597, 0.2294, 0.8914], ["Sr", 0.8465, 0.1344, 0.8532], ["O", 0.8918, 0.7428, 0.8215], ["Sr", 0.4219, 0.744, 0.6759], ["O", 0.0263, 0.1786, 0.52], ["Sr", 0.5351, 0.7774, 0.3839], ["Mg", 0.8696, 0.1952, 0.5621], ["O", 0.9479, 0.7952, 0.3616], ["O", 0.651, 0.0625, 0.8104], ["O", 0.6842, 0.6676, 0.3072], ["O", 0.08, 0.6259, 0.4814], ["O", 0.1634, 0.0496, 0.0079], ["Mg", 0.0411, 0.6705, 0.3257], ["Sr", 0.6304, 0.0559, 0.3849], ["O", 0.7283, 0.8819, 0.6915], ["Sr", 0.4708, 0.1195, 0.6824], ["Mg", 0.6018, 0.9096, 0.7958], ["Mg", 0.9871, 0.6251, 0.8039], ["O", 0.8657, 0.0742, 0.6637], ["Mg", 0.0146, 0.9953, 0.0051], ["Mg", 0.3, 0.9566, 0.6766], ["Sr", 0.5444, 0.5011, 0.2621], ["O", 0.7953, 0.3296, 0.5683], ["O", 0.8106, 0.6711, 0.5451], ["Sr", 0.0801, 0.7318, 0.0808], ["O", 0.0012, 0.3039, 0.2757], ["Mg", 0.8922, 0.881, 0.7428], ["O", 0.3773, 0.9169, 0.131], ["O", 0.7656, 0.2231, 0.185], ["Mg", 0.1696, 0.3436, 0.7696], ["Mg", 0.906, 0.2638, 0.1323], ["O", 0.9318, 0.9651, 0.8734], ["O", 0.1878, 0.9729, 0.3232], ["O", 0.5909, 0.4897, 0.4623], ["O", 0.5741, 0.7377, 0.5703], ["Mg", 0.0457, 0.9019, 0.2734], ["Mg", 0.9255, 0.4516, 0.2565], ["O", 0.3523, 0.4386, 0.1884], ["Mg", 0.3984, 0.3084, 0.2948], ["Mg", 0.605, 0.2234, 0.1704], ["O", 0.5724, 0.0674, 0.1808], ["O", 0.0641, 0.2379, 0.8175], ["O", 0.4102, 0.6309, 0.3447], ["Sr", 0.3617, 0.6457, 0.1472], ["Sr", 0.0662, 0.0727, 0.7035], ["O", 0.9533, 0.1461, 0.0372], ["Sr", 0.718, 0.4079, 0.721], ["O", 0.3355, 0.5781, 0.583], ["Mg", 0.2824, 0.8802, 0.248], ["Mg", 0.2883, 0.9795, 0.4537], ["O", 0.6218, 0.8015, 0.9114], ["Sr", 0.2818, 0.9094, 0.9441], ["Sr", 0.821, 0.0333, 0.1756], ["Sr", 0.1487, 0.1252, 0.1954], ["O", 0.7966, 0.6344, 0.0567], ["Mg", 0.4192, 0.0457, 0.2225], ["O", 0.8145, 0.1424, 0.4192], ["Mg", 0.7135, 0.804, 0.555], ["Mg", 0.728, 0.5781, 0.4377], ["O", 0.4414, 0.9355, 0.7566], ["Mg", 0.9648, 0.1784, 0.3682], ["O", 0.5496, 0.6278, 0.0902], ["Mg", 0.7113, 0.0391, 0.6607], ["O", 0.3373, 0.1827, 0.2243], ["O", 0.8432, 0.4853, 0.3772], ["O", 0.8926, 0.5067, 0.7486], ["O", 0.532, 0.3064, 0.7171], ["Mg", 0.1779, 0.557, 0.6089], ["O", 0.2884, 0.3994, 0.8561], ["O", 0.0367, 0.5701, 0.9545], ["Sr", 0.9431, 0.4621, 0.563], ["O", 0.5489, 0.3152, 0.0486], ["O", 0.9759, 0.0446, 0.2948], ["O", 0.1245, 0.6535, 0.7217], ["O", 0.3703, 0.363, 0.4402], ["Sr", 0.911, 0.9734, 0.4724], ["O", 0.1407, 0.4044, 0.6266], ["O", 0.5609, 0.2908, 0.3081], ["Mg", 0.1332, 0.8082, 0.6743], ["O", 0.2464, 0.7326, 0.0136], ["O", 0.2922, 0.0868, 0.5794], ["Mg", 0.548, 0.6569, 0.926], ["O", 0.6228, 0.5385, 0.8426], ["Sr", 0.5603, 0.9066, 0.0718], ["O", 0.9873, 0.8525, 0.6154], ["Sr", 0.2601, 0.7105, 0.4388], ["Sr", 0.2324, 0.5944, 0.8852], ["Sr", 0.1535, 0.4199, 0.1942], ["Sr", 0.8214, 0.815, 0.9797], ["O", 0.1833, 0.9249, 0.7672], ["O", 0.7277, 0.8894, 0.421]]}, "run_times": ["r²SCAN and HSE06 on the channel's crystal in our DFT code (4 atoms): 11 s on 16 vCPUs (Intel Xeon).", "melt, quench and vibrations of the glass with PET-MAD, 6 runs (116 atoms): 2,060 to 2,735 s each on 4 vCPUs (AMD EPYC).", "r²SCAN relaxation of the glass in our DFT code, 6 runs (116 atoms): 131 to 851 s each on 16 vCPUs (AMD EPYC).", "levels of the glass in our DFT code, once with HSE06 and twice with dielectric-dependent PBE0, 6 runs (116 atoms): 345 to 571 s each on 16 vCPUs (AMD EPYC, Intel Xeon).", "melt and quench of the insulator on the channel with PET-MAD, 10 runs (297 atoms): 733 to 1,614 s each on 16 vCPUs (AMD EPYC, Intel Xeon).", "r²SCAN relaxation of the stack in our DFT code, 10 runs (387 atoms): 489 to 1,126 s each on 16 vCPUs (AMD EPYC, Intel Xeon)."]}